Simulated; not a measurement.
{"formula": "FeNi12Al3", "space_group": "P4/mmm", "property": "plasma frequency and Fermi velocity", "method": {"name": "r²SCAN", "program": "The DFT code and BoltzTraP2 26.3.1", "known_error": "In our tests on 28 metals, its plasma frequencies missed the measured ones by 13% in the median and were mostly too high, most of all in the magnets Fe and FeSn, at 1.7 and 2.6 times the measured."}, "notes": ["BoltzTraP2 interpolated the bands from 784 irreducible k-points. The sums over the Fermi surface are at 300 K, without spin–orbit coupling. The plasma frequency is Drude's, unscreened. All electrons are taken to have one mean free path λ, which isn't calculated. Correlations that make electrons heavier are left out.", "These are the figures of the magnetic order that is given, and can change much with that order.", "The remaining notes are on the crystal's structure and ground state.", "r²SCAN can give a metal moments that are too large, or that the real one lacks, and can choose the wrong order."], "structure": {"cell": {"a": 3.525, "c": 14.084}, "sites": [["Fe", "1a", 0, 0, 0], ["Ni", "1c", 0.5, 0.5, 0], ["Ni", "1d", 0.5, 0.5, 0.5], ["Ni", "2h", 0.5, 0.5, 0.2496], ["Ni", "4i", 0, 0.5, 0.1231], ["Ni", "4i", 0, 0.5, 0.3747], ["Al", "1b", 0, 0, 0.5], ["Al", "2g", 0, 0, 0.2502]], "relaxed_in": "r²SCAN", "starting_structure": "a calculated one from the Alexandria database"}, "values": {"plasma_frequency_eV": 3.81, "rms_fermi_velocity_1e5_m_per_s": 3.53, "resistivity_times_mean_free_path_1e-16_ohm_m2": 14.3, "lowest_plasma_frequency_eV": 3.12, "highest_plasma_frequency_eV": 4.11, "resistivity_times_mean_free_path_along_best_axis_1e-16_ohm_m2": 12.3, "resistivity_times_mean_free_path_along_worst_axis_1e-16_ohm_m2": 20.8, "spin_polarisation_of_current_percent": 38}, "ground_state": {"method": "r²SCAN", "program": "dft", "energy_above_hull_meV_per_atom": 0, "magnetic_order": "ferromagnetic"}, "notes_on_the_results": {"notes": ["The plasma frequency is 4.11 eV in the ab plane and 3.12 along c, with a root mean square of 3.81.", "The resistivity times λ is 12.3 × 10⁻¹⁶ Ω m² in the ab plane and 20.8 along c, with a harmonic mean of 14.3.", "The mean plasma frequency is 3.16 eV for the majority spin and 2.12 eV for the minority spin, which add in squares. In these sums the two spins have 0.12 and 0.37 states per eV and atom, with root-mean-square velocities of 6.02 and 2.25 × 10⁵ m/s. With one relaxation time, the current's spin polarisation is 38%, in favour of the majority spin."]}, "run_times": {"this_property": ["r²SCAN single point with band energies, 13 runs (16 atoms, 1,176 k-points, spin-polarised): from 44 s (bands at 57 k-points) to 68 s (bands at 261 k-points) on 16 vCPUs (AMD EPYC), summing to 12 min.", "BoltzTraP2, band interpolation and Boltzmann transport, 4 runs (16 atoms, 27 bands): from 8 s (57 irreducible k-points) to 14 s (784 irreducible k-points) on 4 vCPUs (AMD EPYC), summing to 41 s.", "Together these used 3.3 vCPU-hours."]}}